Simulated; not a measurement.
{"formula": "CrN2", "space_group": "P-6m2", "property": "relaxed structure and formation energy", "method": {"name": "r²SCAN", "program": "dft", "known_error": "On compounds other than oxides and halides in our tests, it missed measured formation enthalpies by 0.06 eV per atom and volumes by 1.6% on average. Its competing phases and elements may have used one too. Put on one zero, their energies agreed within 0.13 meV per atom in nine of ten, but about one magnetic run in fifty ended in another state."}, "notes": ["A learned potential took the relaxation's first steps, and DFT finished it. No distortion of lower symmetry was looked for, except any that an order of spins or orbitals brings, so the crystal may be unstable against one.", "The hull is built from a list of measured and predicted phases of these elements, in the same method. Most of those were relaxed by a learned potential and then loosely by DFT, which in a few left the potential's cell as it was.", "In our tests the cohesive energies of 22 transition metals missed by 0.4 eV per atom on average, and a compound carries its elements' errors in proportion.", "The formation energy is relative to antiferromagnetic bcc Cr and N₂ molecules."], "caution": "Some of these results are doubtful; see the notes after them.", "values": {"formation_energy_eV_per_atom": -0.327, "energy_above_hull_meV_per_atom": 254, "cohesive_energy_eV_per_atom": 4.68, "band_gap_eV": 0.58, "gap_is_direct": false, "least_direct_gap_eV": 0.93, "density_g_per_cm3": 5.69, "volume_Å3_per_atom": 7.78, "magnetic_order": "none", "dimensions_of_bonding": 3, "is_polar": false, "nearest_neighbours_Å": {"N–N": 1.35, "Cr–N": 1.95}, "neighbours": {"Cr": "6 N at 1.95 Å and 6 Cr at 2.71 Å [CrN₆ trigonal prism]", "N": "1 N at 1.35 Å and 3 Cr at 1.95 Å"}, "lowest_mixture_of_other_formulas": [{"formula": "CrN", "space_group": "Fm-3m", "share_of_atoms": 0.667, "formation_energy_eV_per_atom": -0.862, "structure_is_from": "the Materials Project"}, {"formula": "N2", "space_group": "Pa-3", "share_of_atoms": 0.333, "formation_energy_eV_per_atom": -0.016, "structure_is_from": "the Materials Project"}], "energy_above_that_mixture_meV_per_atom": 254}, "structure": {"cell": {"a": 2.707, "c": 3.678}, "sites": [["Cr", "1a", 0, 0, 0], ["N", "2h", "1/3", "2/3", 0.3169]], "relaxed_in": "r²SCAN", "before_relaxation": {"source": "a calculated one from the Alexandria database", "space_group": "P-6m2", "cell": {"a": 2.725, "c": 3.71}, "sites": [["Cr", "1a", 0, 0, 0], ["N", "2h", "1/3", "2/3", 0.318]]}}, "notes_on_the_results": {"notes": ["With a gap as narrow as this crystal's, r²SCAN can put the wrong valley lowest, as it does in Ge.", "Through its 6 N, Cr shares edges with 6 Cr.", "Another structure of this formula, one built by analogy in space group P6_3/mmc, lies 18 meV per atom below the crystal. That structure has a formation energy of −0.345 eV per atom and 7.8 Å³ per atom, and is listed with 6 atoms in its primitive cell. On its own mesh of k-points, that structure's gap is 0.8 eV in r²SCAN (a full calculation, which looks between those k-points, may find it up to 1 eV narrower, or closed).", "The relaxed crystal is itself among the listed phases, one built by analogy.", "No lower state came from starting with parallel or opposed spins.", "The band gap is indirect, from H to K. The least direct gap lies at H.", "At its size, the gap in r²SCAN is typically 20 to 40% too narrow, by our tests, and can be under half the real one."]}, "run_times": {"relaxation_and_ground_state": ["The learned potential PET-OMat, first guess at the structure, which DFT may not use (3 atoms): 9 s on 4 vCPUs (Intel Xeon).", "r²SCAN single point, 6 runs: from 4 s (3 atoms, 567 k-points, light settings) to 7 s (6 atoms, 500 k-points, spin-polarised, light settings) on 4 vCPUs (AMD EPYC), summing to 30 s.", "r²SCAN relaxation (3 atoms, 968 k-points, 7 steps): 6 s on 4 vCPUs (AMD EPYC).", "r²SCAN single point with band energies, 2 runs (3 atoms, 1,296 k-points): 6 s (bands at 25 k-points) and 7 s (bands at 372 k-points) on 4 vCPUs (AMD EPYC).", "Together these used 3.9 vCPU-minutes."]}}